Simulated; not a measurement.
{"formula": "Mg2Rh2As", "space_group": "P4/mbm", "property": "relaxed structure and formation energy", "method": {"name": "r²SCAN", "program": "dft", "known_error": "On compounds other than oxides and halides in our tests, it missed measured formation enthalpies by 0.06 eV per atom and volumes by 1.6% on average. Its competing phases and elements may have used any of our builds. Put on one zero, their energies agreed within 0.13 meV per atom in nine of ten, but about one magnetic run in fifty ended in another state."}, "notes": ["A learned potential took the relaxation's first steps, and DFT finished it. No distortion of lower symmetry was looked for, except any that an order of spins or orbitals brings, so the crystal may be unstable against one.", "The hull is built from a list of measured and predicted phases of these elements, in the same method. Most of those were relaxed by a learned potential and then loosely by DFT, which in a few left the potential's cell as it was.", "In our tests the cohesive energies of 22 transition metals missed by 0.4 eV per atom on average, and a compound carries its elements' errors in proportion.", "The states at the Fermi level are averaged over about 0.1 eV.", "The formation energy is relative to hcp Mg, fcc Rh and black As (not its usual form).", "Our list of phases has no other structure of this formula, so none was compared."], "structure": {"cell": {"a": 6.269, "c": 4.219}, "sites": [["Mg", "4g", 0.1606, 0.6606, 0], ["Rh", "4h", 0.3467, 0.8467, 0.5], ["As", "2b", 0, 0, 0.5]], "relaxed_in": "r²SCAN", "before_relaxation": {"source": "a calculated one from the Alexandria database", "space_group": "P4/mbm", "cell": {"a": 6.329, "c": 4.249}, "sites": [["Mg", "4g", 0.1601, 0.6601, 0], ["Rh", "4h", 0.3464, 0.8464, 0.5], ["As", "2b", 0, 0, 0.5]]}}, "values": {"formation_energy_eV_per_atom": -0.535, "energy_above_hull_meV_per_atom": 109, "cohesive_energy_eV_per_atom": 3.97, "band_gap_eV": 0.0, "states_at_fermi_level_per_eV_per_atom": 0.45, "unenhanced_sommerfeld_coefficient_mJ_per_K2_per_mol_of_atoms": 1.05, "density_g_per_cm3": 6.6, "volume_Å3_per_atom": 16.58, "magnetic_order": "none", "dimensions_of_bonding": 3, "is_polar": false, "nearest_neighbours_Å": {"Rh–As": 2.38, "Mg–Rh": 2.68}, "neighbours": {"Mg": "6 Rh (2 at 2.68 and 4 at 2.89 Å), 5 Mg (1 at 2.85 and 4 at 3.33 Å) and 4 As at 3.16 Å", "Rh": "2 As at 2.38 Å (138° apart), 6 Mg (2 at 2.68 and 4 at 2.89 Å) and 1 Rh at 2.72 Å", "As": "4 Rh at 2.38 Å and 8 Mg at 3.16 Å"}, "lowest_mixture_of_other_formulas": [{"formula": "Mg5Rh6As", "space_group": "Immm", "share_of_atoms": 0.595, "formation_energy_eV_per_atom": -0.583, "structure_is_from": "Alexandria"}, {"formula": "Mg4Rh7As6", "space_group": "Im-3m", "share_of_atoms": 0.249, "formation_energy_eV_per_atom": -0.699, "structure_is_from": "the Materials Project"}, {"formula": "Mg3As2", "space_group": "Ia-3", "share_of_atoms": 0.156, "formation_energy_eV_per_atom": -0.794, "structure_is_from": "the Materials Project"}], "energy_above_that_mixture_meV_per_atom": 109}, "notes_on_the_results": {"notes": ["Through its 4 As, Mg shares edges with 8 Mg, and corners with 12 Mg (Mg–As–Mg 116 to 180°). That count leaves out Rh.", "No lower state came from starting with parallel spins."]}, "run_times": {"relaxation_and_ground_state": ["The learned potential PET-MAD, first guess at the structure, which DFT may not use (10 atoms): 14 s on 4 vCPUs (Intel Xeon).", "r²SCAN single point, 5 runs (10 atoms): from 7 s (192 k-points, light settings) to 16 s (512 k-points) on 4 vCPUs (AMD EPYC), summing to 60 s.", "r²SCAN relaxation (10 atoms, 216 k-points, 5 steps): 18 s on 4 vCPUs (AMD EPYC).", "r²SCAN relaxation (10 atoms, 512 k-points, 4 steps): 12 s on 16 vCPUs (AMD EPYC).", "r²SCAN single point with band energies (10 atoms, 300 k-points, bands at 153 k-points): 5 s on 16 vCPUs (AMD EPYC).", "Together these used 11 vCPU-minutes."]}}